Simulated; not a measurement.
{"formula": "Sr7Hf(BO3)6", "space_group": "R-3", "property": "large polarons", "method": {"name": "r²SCAN, by Fröhlich's model and Feynman's solution of it, from the band masses, the Born charges and the vibrations at Γ", "program": "dft", "known_error": "In our tests on six simple semiconductors and halides, the electrons' coupling lay within 20% of the value that follows from measurements in five (listed by Devreese, arXiv:cond-mat/0004497) and was half of it in CuCl (whose measured phonon we took from memory), and holes, edges of d or f bands and compounds of Pb, Bi or Po weren't tested."}, "notes": ["Spin–orbit coupling is left out. Where an edge is made of the levels of Hf, other than s levels, it can change that carrier's mass severalfold, and the other values change with the mass.", "Masses are in electron masses, at the polar phonons' energy from each band edge, and α is the Fröhlich coupling. The model leaves out short-range forces, which can trap a carrier whatever its α.", "Here k is in the reciprocal vectors of the cell that is given.", "The remaining notes are on the crystal's structure and ground state.", "The gap in r²SCAN is typically 20 to 30% too narrow, by our tests."], "structure": {"cell": {"a": 12.497, "c": 9.413}, "sites": [["Sr", "3a", 0, 0, 0], ["Sr", "18f", 0.0406, 0.4628, 0.316], ["Hf", "3b", 0, 0, 0.5], ["B", "18f", 0.0553, 0.1988, 0.2429], ["O", "18f", 0.0067, 0.7428, 0.7992], ["O", "18f", 0.0399, 0.1561, 0.3844], ["O", "18f", 0.0475, 0.8669, 0.1581]], "relaxed_in": "r²SCAN", "starting_structure": "a calculated one from the Materials Cloud three-dimensional crystals database, as copied in the data set Massive Atomic Diversity"}, "values": {"electron_frohlich_coupling": 3.41, "electron_polaron_binding_meV": 190, "electron_polaron_mass_m_e": 1.5, "hole_frohlich_coupling": 12.5, "hole_polaron_binding_meV": null, "hole_polaron_mass_m_e": null, "mean_longitudinal_polar_phonon_meV": 53}, "ground_state": {"method": "r²SCAN", "program": "dft", "energy_above_hull_meV_per_atom": 0, "magnetic_order": "none"}, "notes_on_the_results": {"notes": ["ε∞ is 2.98 and ε₀ is 10.9, and 1/ε∞ − 1/ε₀, as a mean over directions, is 0.244. The longitudinal polar modes that screen most lie between 26 and 169 meV. One mean stands for them only roughly.", "Electrons, at Γ: the conductivity mass is 0.71, and α uses ⟨√m⟩² = 0.68. Summed over the polar modes, α is 3.41, and with a mean phonon of 53 meV the length √(ħ/2mω) is 10.3 Å. The polaron is bound by 190 meV, and its mass is 1.5.", "Holes, at a point near k = (0, 0.56, 0.17): the conductivity mass is 8.1, and α uses ⟨√m⟩² = 9.1. Summed over the polar modes, α is 12.50, and with a mean phonon of 53 meV the length √(ħ/2mω) is 2.8 Å. The polaron is bound by 1030 meV, and its mass is 3700. With the band's anisotropy, the coupling adds to the polaron's mass, to first order, as α = 15.45 would in a round band. By direction and band, the masses run from about 2.7 to 33 or more, so one mass stands for them only roughly. The polaron's binding and mass count as no value, since so strongly coupled a carrier may well trap itself and hop, which a large polaron's model doesn't describe. At Γ the valence bands are within 0.05 eV of this edge, so these carriers' values are rough.", "Each band within 0.12 eV of an edge is calculated out to 0.4 Å⁻¹ from it, and interpolated smoothly between the calculated directions. The conductivity mass is from the carriers' mean squared speed in those bands, by Boltzmann's weights. Their kT is set to two fifths of the phonons' energy, so that a parabolic band's current would be carried at that energy.", "For the coupling and the range of masses, a band is taken as a parabola in each direction, which understates α and the polaron's mass where it flattens further out. Where it doesn't reach the phonons' energy, the parabola is fitted where it comes nearest to that, and is rough. In the coupling, a split-off band counts by its Boltzmann factor at 300 K, or is left out if it's over 0.04 eV away and flat in some direction. A polaron's mass is the conductivity mass times the factor that Feynman's whole solution gives for the ellipsoid that best fits its band."]}, "run_times": {"this_property": ["r²SCAN DFPT Γ-point phonons, permittivity and Born charges with their ground state (32 atoms, 3×3×3 k-mesh, further k-points of its own for the field's response): 76 s on 16 vCPUs (AMD EPYC).", "r²SCAN single point with band energies, 2 runs (32 atoms, 3×3×3 k-mesh): 24 s (bands at 77 k-points) and 49 s (bands at 393 k-points) on 16 vCPUs (AMD EPYC).", "r²SCAN single point with band energies (32 atoms, 3×3×3 k-mesh, bands at 1 k-point): 15 s on 4 vCPUs (AMD EPYC).", "Together these used 41 vCPU-minutes."]}}